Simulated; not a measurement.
{"formula": "Ti4Co5In", "space_group": "P4/mmm", "property": "Bader charges", "method": {"name": "r²SCAN, with Bader's analysis of the density", "program": "our DFT code", "known_error": "In our tests on over 100 crystals, our DFT code's and VASP's mean charges of an element differed by 0.01 e in the median, and by about 0.3 e at most, in perchlorates, where our DFT code's match a calculation with all the electrons."}, "notes": ["Sites are numbered by element in the order of the structure's list, and are given only where an element's atoms differ by 0.05 e or more.", "A Bader charge is not an oxidation state: in a salt it's usually smaller, and in an alloy it also counts how the atoms share the space.", "Our own script averages the atoms' charges, and gives any maximum of the density on a bond between two like atoms of a non-metal or metalloid to those atoms.", "Electrons between the atoms, as in an electride, count as an atom's unless the density has a maximum there.", "The remaining notes are on the crystal's structure and ground state.", "r²SCAN puts the magnetic metals Cr, Fe and Co too low in energy beside many of their compounds, so one that has been made can seem unstable, most of all where that element is among its competing phases.", "r²SCAN can give a metal moments that are too large, or that the real one lacks, and can choose the wrong order."], "values": {"mean_charges_e": {"Ti": 1.34, "Co": -1.11, "In": 0.16}, "charges_of_unlike_sites_e": {"Co1": -1.3, "Co2": -1.25, "Co3": -0.87}, "mean_basin_volumes_Å3": {"Ti": 9.8, "Co": 16.1, "In": 17.2}}, "structure": {"cell": {"a": 3.007, "c": 15.143}, "sites": [["Ti", "2g", 0, 0, 0.0989], ["Ti", "2g", 0, 0, 0.2968], ["Co", "1c", 0.5, 0.5, 0], ["Co", "2h", 0.5, 0.5, 0.1954], ["Co", "2h", 0.5, 0.5, 0.3836], ["In", "1b", 0, 0, 0.5]], "relaxed_in": "r²SCAN", "starting_structure": "a calculated one from the Alexandria database"}, "ground_state": {"method": "r²SCAN", "program": "our DFT code", "energy_above_hull_meV_per_atom": 29, "magnetic_order": "ferromagnetic"}, "run_times": {"this_property": ["Our DFT code, r²SCAN single point with Bader charges (10 atoms, 676 k-points, spin-polarised): 30 s on 16 vCPUs (AMD EPYC)."]}}